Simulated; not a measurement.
{"formula": "Ba6AsP2", "space_group": "C2/m", "property": "electron–phonon coupling and superconductivity", "method": {"name": "An attempt at harmonic phonons and their coupling to the electrons by linear response in r²SCAN, without spin–orbit coupling, and then at the isotropic Eliashberg equations, with an assumed μ* of 0.13, the conventional value (arXiv:cond-mat/9604124), which we take at the phonons' root mean square energy", "program": "dft", "known_error": "In our tests on 39 superconductors it gave 0.3 to 5.5 times the measured transition temperature, and typically 1.3 times, on 20 its λ was typically 1.5 times the value inferred from experiment, and a few metals that hardly superconduct, or don't, got transitions of up to 12 K."}, "notes": ["The second relaxation and the linear response have no dispersion forces."], "caution": "The crystal's structure or ground state is in some doubt; see the notes after the results.", "values": {"electron_phonon_coupling_lambda": null, "superconducting_temperature_K": null}, "structure": {"cell": {"a": 20.663, "b": 4.704, "c": 9.394, "beta": 104.21}, "sites": [["Ba", "4i", 0.1611, 0, 0.1055], ["Ba", "4i", 0.1749, 0, 0.5693], ["Ba", "4i", 0.4918, 0, 0.7605], ["As", "2a", 0, 0, 0], ["P", "4i", 0.3334, 0, 0.6624]], "relaxed_in": "r²SCAN+rVV10", "starting_structure": "a calculated one from the Alexandria database"}, "ground_state": {"method": "r²SCAN+rVV10", "program": "dft", "energy_above_hull_meV_per_atom": 30, "magnetic_order": "ferromagnetic"}, "notes_on_the_results": {"notes": ["No value is given. The ground state has moments, which a run in PBEsol didn't keep, and this calculation is of the crystal without them.", "The run for the linear response has 5.0 times as many states at the Fermi level as the ground state's, so its coupling could be that of another state. Relaxed again, its volume is 5.7% larger, its cell's proportions change by 6% and its atoms move by up to 0.10 Å. The run's numbers follow all the same. They may be far off.", "The DFT code relaxed the crystal again in r²SCAN, where its volume is 5.7% larger, its cell's proportions change by 6% and its atoms move by up to 0.10 Å. Linear response gave its harmonic phonons and their coupling to the electrons, on a mesh that stands for a supercell 14 Å wide. The electrons' smearing of 0.4 eV, with which the phonons were calculated, can hide a weak charge-density wave. For the sums over the Fermi surface, the phonons and their coupling were interpolated onto a much denser mesh.", "Coupling: λ = 0.08, with 0.48 states per eV per atom at r²SCAN's Fermi level. The phonons that couple have a logarithmic mean of 9.7 meV and a root mean square of 13.4 meV, so λ⟨ω²⟩ = 15 meV². That product goes inversely as the mass of the atoms that move, so it weighs light atoms most, and compares the strength of scattering only between crystals of like masses. The highest phonon is 27.8 meV.", "Phonons under 8.9 meV give half of λ. By wavevector, the 44% of the zone that couples most strongly gives half. The three lowest of the 27 branches give 14%. By the atoms that move, Ba gives 0.06, As gives 0.01 and P gives 0.02.", "Transition: the isotropic Eliashberg equations give none down to 0.1 K with an assumed repulsion of μ* = 0.13, or even 0.10.", "The coupling makes the electrons 1 + λ = 1.08 times as heavy, and with that their heat capacity over the temperature is γ = 11.05 mJ/(mol K²) per formula unit. The bands alone give a plasma energy of E = 1.9 eV and a Fermi speed of v = 0.39 × 10⁶ m/s, in the mean over directions. With no isotropic transition, no gap, penetration depth or coherence length is given.", "With an eighth of the points on the mesh for the Fermi surface, λ comes out within 1%. The full mesh's density of states is within 3% of the converged one. There were 2 runs, in which the phonons' mesh, the k-points and the Fermi surface's mesh stood for supercells of the following widths. At 13, 38 and 102 Å, the softest phonons depended much on their interpolation, and λ was 0.084. The run at 14, 28 and 113 Å gave this result. At q = (0.5, 0.5, 0), q = (0.5, 0.5, −0.5) and q = (1, 0, 0) in the reciprocal axes of the cell that is given, where a distortion would double the primitive cell, the phonons are merely interpolated, so an instability there could be missed.", "The remaining notes are on the crystal's structure and ground state.", "DFT often gives a metal weak moments that the real one lacks, so this one's may not be real.", "A distortion to a lower symmetry shifts atoms by up to 0.06 Å, which is averaged out in the structure that is given.", "The ground state's bands, in r²SCAN+rVV10, touch or overlap only slightly, and that functional can close a real gap."]}, "run_times": {"this_property": ["r²SCAN single point (9 atoms, 24 k-points): 7 s on 4 vCPUs (Intel Xeon).", "r²SCAN relaxation, 2 runs (9 atoms): 13 s (96 k-points, 5 steps) and 25 s (192 k-points, 2 steps) on 16 vCPUs (Intel Xeon).", "r²SCAN DFPT electron–phonon coupling with its ground state, Boltzmann resistivity and Eliashberg equations, 2 runs (9 atoms, 6-point q-mesh, 3,072-point fine k- and q-mesh): 68 min (162 k-points) and 86 min (48 k-points) on 60 vCPUs (Intel Xeon).", "Together these used 154 vCPU-hours."]}}